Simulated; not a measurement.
{"formula": "Zn5SeS4", "space_group": "P3m1", "property": "infrared spectrum", "method": {"name": "r²SCAN, from the harmonic vibrations at Γ and the Born charges", "program": "dft", "known_error": "In our tests of r²SCAN on 200 measured infrared and Raman lines of 41 crystals, half of the frequencies were within 1.6% and nine in ten within 7%, soft ones worst, but no intensity was compared with a measurement."}, "notes": ["By symmetry, the optical modes are 19A1 + 19E, seen in both Raman and infrared spectra.", "Only a few kinds of bond are examined in naming a mode's motion, so it may also stretch others.", "The lines are at their harmonic, transverse frequencies. Stability away from Γ wasn't calculated. Intensities are areas, averaged over directions and for a mole of the formula as it's written. A relative one has the largest as 100. Brackets give the direction of the field that is absorbed. Only the main shares of the kinetic energy are given.", "The remaining notes are on the crystal's structure and ground state.", "The gap in r²SCAN is typically 20 to 30% too narrow, by our tests."], "caution": "The crystal's structure or ground state is in some doubt; see the notes after the results.", "structure": {"cell": {"a": 3.845, "c": 31.56}, "sites": [["Zn", "1a", 0, 0, 0], ["Zn", "1a", 0, 0, 0.1965], ["Zn", "1a", 0, 0, 0.3933], ["Zn", "1a", 0, 0, 0.59], ["Zn", "1a", 0, 0, 0.7951], ["Zn", "1b", "1/3", "2/3", 0.0982], ["Zn", "1b", "1/3", "2/3", 0.2949], ["Zn", "1b", "1/3", "2/3", 0.4916], ["Zn", "1b", "1/3", "2/3", 0.688], ["Zn", "1b", "1/3", "2/3", 0.8929], ["Se", "1a", 0, 0, 0.7173], ["Se", "1a", 0, 0, 0.9222], ["S", "1a", 0, 0, 0.1224], ["S", "1a", 0, 0, 0.3191], ["S", "1a", 0, 0, 0.5158], ["S", "1b", "1/3", "2/3", 0.024], ["S", "1b", "1/3", "2/3", 0.2208], ["S", "1b", "1/3", "2/3", 0.4175], ["S", "1b", "1/3", "2/3", 0.6142], ["S", "1b", "1/3", "2/3", 0.8191]], "relaxed_in": "r²SCAN", "starting_structure": "a calculated one from the Alexandria database"}, "values": {"infrared_active_lines": 38, "strongest_line_cm-1": 267, "its_intensity_km_per_mol": 1026, "total_intensity_km_per_mol": 2495, "highest_polar_longitudinal_frequency_cm-1": 340, "lines": [{"frequency_cm-1": 26, "symmetry": "E (⊥ c)", "relative_intensity": 0, "raman_active": true, "kinetic_energy": "Zn 61%, S 22%, Se 17%"}, {"frequency_cm-1": 26, "symmetry": "E (⊥ c)", "relative_intensity": 0, "raman_active": true, "kinetic_energy": "Zn 62%, S 24%"}, {"frequency_cm-1": 44, "symmetry": "E (⊥ c)", "relative_intensity": 0, "raman_active": true, "kinetic_energy": "Zn 58%, Se 29%"}, {"frequency_cm-1": 48, "symmetry": "E (⊥ c)", "relative_intensity": 0, "raman_active": true, "kinetic_energy": "Zn 69%, S 28%"}, {"frequency_cm-1": 59, "symmetry": "E (⊥ c)", "relative_intensity": 0, "raman_active": true, "kinetic_energy": "Zn 69%, S 23%"}, {"frequency_cm-1": 60, "symmetry": "A1 (∥ c)", "relative_intensity": 0, "raman_active": true, "kinetic_energy": "Zn 62%, S 22%, Se 16%"}, {"frequency_cm-1": 60, "symmetry": "E (⊥ c)", "relative_intensity": 0, "raman_active": true, "kinetic_energy": "Zn 66%, S 19%"}, {"frequency_cm-1": 61, "symmetry": "A1 (∥ c)", "relative_intensity": 0, "raman_active": true, "kinetic_energy": "Zn 64%, S 24%"}, {"frequency_cm-1": 65, "symmetry": "E (⊥ c)", "relative_intensity": 0, "raman_active": true, "kinetic_energy": "Zn 72%, S 24%"}, {"frequency_cm-1": 69, "symmetry": "E (⊥ c)", "relative_intensity": 0, "raman_active": true, "kinetic_energy": "Zn 75%, S 25%"}, {"frequency_cm-1": 71, "symmetry": "E (⊥ c)", "relative_intensity": 0, "raman_active": true, "kinetic_energy": "Zn 76%, S 24%"}, {"frequency_cm-1": 110, "symmetry": "A1 (∥ c)", "relative_intensity": 0, "raman_active": true, "kinetic_energy": "Zn 62%, Se 24%"}, {"frequency_cm-1": 117, "symmetry": "A1 (∥ c)", "relative_intensity": 0, "raman_active": true, "kinetic_energy": "Zn 74%, S 24%"}, {"frequency_cm-1": 154, "symmetry": "A1 (∥ c)", "relative_intensity": 0, "raman_active": true, "kinetic_energy": "Zn 76%"}, {"frequency_cm-1": 159, "symmetry": "A1 (∥ c)", "relative_intensity": 0, "raman_active": true, "kinetic_energy": "Zn 83%, S 15%"}, {"frequency_cm-1": 182, "symmetry": "A1 (∥ c)", "relative_intensity": 0, "raman_active": true, "kinetic_energy": "Zn 88%"}, {"frequency_cm-1": 184, "symmetry": "A1 (∥ c)", "relative_intensity": 0, "raman_active": true, "kinetic_energy": "Zn 92%"}, {"frequency_cm-1": 192, "symmetry": "A1 (∥ c)", "relative_intensity": 0, "raman_active": true, "kinetic_energy": "Zn 96%"}, {"frequency_cm-1": 222, "symmetry": "E (⊥ c)", "relative_intensity": 0, "raman_active": true, "kinetic_energy": "Zn 52%, Se 48%", "motion": "stretches Zn–Se"}, {"frequency_cm-1": 222, "symmetry": "E (⊥ c)", "relative_intensity": 17, "raman_active": true, "kinetic_energy": "Zn 52%, Se 48%", "motion": "stretches Zn–Se"}, {"frequency_cm-1": 227, "symmetry": "A1 (∥ c)", "relative_intensity": 29, "raman_active": true, "kinetic_energy": "Se 51%, Zn 42%", "motion": "stretches Zn–Se"}, {"frequency_cm-1": 245, "symmetry": "A1 (∥ c)", "relative_intensity": 0, "raman_active": true, "kinetic_energy": "Se 52%, Zn 46%", "motion": "stretches Zn–Se"}, {"frequency_cm-1": 267, "symmetry": "E (⊥ c)", "relative_intensity": 100, "raman_active": true, "kinetic_energy": "S 68%, Zn 32%", "motion": "stretches Zn–S"}, {"frequency_cm-1": 267, "symmetry": "E (⊥ c)", "relative_intensity": 0, "raman_active": true, "kinetic_energy": "S 69%, Zn 31%", "motion": "stretches Zn–S"}, {"frequency_cm-1": 268, "symmetry": "E (⊥ c)", "relative_intensity": 11, "raman_active": true, "kinetic_energy": "S 70%, Zn 30%", "motion": "stretches Zn–S"}, {"frequency_cm-1": 270, "symmetry": "E (⊥ c)", "relative_intensity": 0, "raman_active": true, "kinetic_energy": "S 72%, Zn 28%", "motion": "stretches Zn–S"}, {"frequency_cm-1": 271, "symmetry": "E (⊥ c)", "relative_intensity": 0, "raman_active": true, "kinetic_energy": "S 73%, Zn 27%", "motion": "stretches Zn–S"}, {"frequency_cm-1": 272, "symmetry": "E (⊥ c)", "relative_intensity": 23, "raman_active": true, "kinetic_energy": "S 72%, Zn 28%", "motion": "stretches Zn–S"}, {"frequency_cm-1": 273, "symmetry": "E (⊥ c)", "relative_intensity": 1, "raman_active": true, "kinetic_energy": "S 75%, Zn 25%", "motion": "stretches Zn–S"}, {"frequency_cm-1": 274, "symmetry": "E (⊥ c)", "relative_intensity": 3, "raman_active": true, "kinetic_energy": "S 75%, Zn 25%", "motion": "stretches Zn–S"}, {"frequency_cm-1": 286, "symmetry": "A1 (∥ c)", "relative_intensity": 57, "raman_active": true, "kinetic_energy": "S 68%, Zn 25%", "motion": "stretches Zn–S"}, {"frequency_cm-1": 336, "symmetry": "A1 (∥ c)", "relative_intensity": 0, "raman_active": true, "kinetic_energy": "S 85%, Zn 15%", "motion": "stretches Zn–S"}, {"frequency_cm-1": 336, "symmetry": "A1 (∥ c)", "relative_intensity": 0, "raman_active": true, "kinetic_energy": "S 87%", "motion": "stretches Zn–S"}, {"frequency_cm-1": 337, "symmetry": "A1 (∥ c)", "relative_intensity": 0, "raman_active": true, "kinetic_energy": "S 92%", "motion": "stretches Zn–S"}, {"frequency_cm-1": 337, "symmetry": "A1 (∥ c)", "relative_intensity": 0, "raman_active": true, "kinetic_energy": "S 82%, Zn 18%", "motion": "stretches Zn–S"}, {"frequency_cm-1": 338, "symmetry": "A1 (∥ c)", "relative_intensity": 0, "raman_active": true, "kinetic_energy": "S 77%, Zn 23%", "motion": "stretches Zn–S"}, {"frequency_cm-1": 338, "symmetry": "A1 (∥ c)", "relative_intensity": 0, "raman_active": true, "kinetic_energy": "S 74%, Zn 26%", "motion": "stretches Zn–S"}, {"frequency_cm-1": 339, "symmetry": "A1 (∥ c)", "relative_intensity": 0, "raman_active": true, "kinetic_energy": "S 76%, Zn 24%", "motion": "stretches Zn–S"}]}, "ground_state": {"method": "r²SCAN", "program": "dft", "energy_above_hull_meV_per_atom": 11, "magnetic_order": "none"}, "notes_on_the_results": {"notes": ["The Born charges, as means over directions and each element's atoms, are 1.98 for Zn, −1.84 for Se and −2.02 for S.", "The remaining notes are on the crystal's structure and ground state.", "Another structure of this formula, one from the Materials Project in space group I-4m2, lies 5 meV per atom below the crystal."]}, "run_times": {"this_property": ["r²SCAN DFPT Γ-point phonons, permittivity and Born charges with their ground state (20 atoms, 49 k-points, further k-points of its own for the field's response): 94 s on 16 vCPUs (AMD EPYC)."]}}